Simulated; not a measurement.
{"formula": "SrAu5In2", "space_group": "Immm", "property": "plasma frequency and Fermi velocity", "method": {"name": "r²SCAN", "program": "The DFT code and BoltzTraP2 26.3.1", "known_error": "In our tests on 28 metals, its plasma frequencies missed the measured ones by 13% in the median and were mostly too high, most of all in the magnets Fe and FeSn, at 1.7 and 2.6 times the measured."}, "notes": ["BoltzTraP2 interpolated the bands from 1268 irreducible k-points. The sums over the Fermi surface are at 300 K, without spin–orbit coupling. The plasma frequency is Drude's, unscreened. All electrons are taken to have one mean free path λ, which isn't calculated. Correlations that make electrons heavier are left out."], "values": {"plasma_frequency_eV": 5.27, "rms_fermi_velocity_1e5_m_per_s": 8.97, "resistivity_times_mean_free_path_1e-16_ohm_m2": 16.5, "lowest_plasma_frequency_eV": 4.81, "highest_plasma_frequency_eV": 5.77, "resistivity_times_mean_free_path_along_best_axis_1e-16_ohm_m2": 14.1, "resistivity_times_mean_free_path_along_worst_axis_1e-16_ohm_m2": 18.3}, "structure": {"cell": {"a": 4.272, "b": 7.073, "c": 11.992}, "sites": [["Sr", "2a", 0, 0, 0], ["Au", "2d", 0.5, 0, 0.5], ["Au", "8l", 0, 0.2014, 0.3798], ["In", "4j", 0.5, 0, 0.2606]], "relaxed_in": "r²SCAN", "starting_structure": "a calculated one from the Alexandria database"}, "ground_state": {"method": "r²SCAN", "program": "dft", "energy_above_hull_meV_per_atom": 47, "magnetic_order": "none"}, "notes_on_the_results": {"notes": ["The plasma frequency is 5.77 eV along b, 5.18 along c and 4.81 along a, with a root mean square of 5.27. On their own k-mesh, these sums have 0.30 states per eV and atom at the Fermi level.", "The resistivity times λ is 14.1 × 10⁻¹⁶ Ω m² along b, 17.9 along a and 18.3 along c, with a harmonic mean of 16.5."]}, "run_times": {"this_property": ["r²SCAN single point with band energies (8 atoms, 240 k-points, bands at 77 k-points): 25 s on 4 vCPUs (AMD EPYC).", "r²SCAN single point with band energies, 7 runs (8 atoms, 240 k-points): from 9 s (bands at 192 k-points) to 23 s (bands at 485 k-points) on 16 vCPUs, summing to 2.0 min.", "BoltzTraP2, band interpolation and Boltzmann transport, 4 runs (8 atoms, 6 bands): from 10 s (77 irreducible k-points) to 18 s (1,268 irreducible k-points) on 4 vCPUs (AMD EPYC), summing to 54 s.", "Together these used 38 vCPU-minutes."]}}